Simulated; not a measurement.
{"formula": "Ba2Cu2Cd2S5", "space_group": "C2/m", "property": "point defect", "of": {"defect": "Ba vacancy"}, "method": {"name": "HSE06 supercell at one k-point, with the atoms held where r²SCAN left them after a search in PBEsol, and corrected for its size", "program": "VASP 6.6.1, with our DFT code for the band gap and the permittivities, and pydefect 0.10.1 for the correction", "known_error": "This sort of defect wasn't checked systematically, but donors' levels deeper than 0.1 eV were 0.3 eV from measured ones on average, and anion vacancies' 0.5 eV; it binds localised holes less deeply than our study in r²SCAN, by up to 2 eV in the widest gaps."}, "notes": ["Charges from +2 to −2 were calculated, in a supercell of 55 atoms whose images lie 10.1 Å apart. There, at one mean-value k-point, away from Γ, VASP relaxed 35 defect structures with PBEsol, and then, with r²SCAN, the best at each charge that the defect held. A relaxation stops, often at its first step in the second functional, once it is predicted to gain under 4 meV more in the first or 8 meV in the second, and that gain is counted. One that runs out of steps may have up to 50 meV left. The size correction (after Kumagai and Oba) uses a static permittivity of 11.6 to 19.9 by axis.", "At a charge of 0 or above, the vacancy's holes can bond the anions around it in many ways. So further starting structures brought those anions together, or moved one towards the empty site. The most promising new structures, if any, were also relaxed in r²SCAN, and count where it finds them clearly lower. A still lower one isn't ruled out.", "Only the nearest neighbours are listed, so longer bonds may be left out.", "The remaining notes are on the crystal's structure and ground state.", "r²SCAN puts Cu's and Ag's filled d levels too high, so such a compound's gap is typically 0.6 to 1.1 eV too narrow, and can close."], "caution": "Some of these results are doubtful; see the notes after them.", "structure": {"cell": {"a": 14.717, "b": 4.102, "c": 9.204, "beta": 113.58}, "sites": [["Ba", "4i", 0.3298, 0, 0.8038], ["Cu", "4i", 0.3759, 0, 0.4533], ["Cd", "4i", 0.0503, 0, 0.7572], ["S", "2a", 0, 0, 0], ["S", "4i", 0.1285, 0, 0.4409], ["S", "4i", 0.3369, 0, 0.1852]], "relaxed_in": "r²SCAN", "starting_structure": "a calculated one from the Open Quantum Materials Database"}, "values": {"host_band_gap_eV": 2.19, "stable_charges": null, "transition_levels": [{"charges": "+2/0", "above_valence_band_eV": null, "below_conduction_band_eV": null}, {"charges": "0/-1", "above_valence_band_eV": null, "below_conduction_band_eV": null}, {"charges": "-1/-2", "above_valence_band_eV": 0.48, "below_conduction_band_eV": 1.71}]}, "ground_state": {"method": "r²SCAN", "program": "our DFT code", "energy_above_hull_meV_per_atom": 9, "magnetic_order": "none"}, "notes_on_the_results": {"notes": ["VASP then ran HSE06 on three of the defect's structures and on the perfect cell, with the atoms held. Those are the states that were stable in r²SCAN or might become so, and the hybrid hasn't tested any other charge. The valence-band top is the perfect cell's highest level, moved by r²SCAN's step from its k-point to the true top, and the gap of 2.2 eV is HSE06's by our DFT code.", "As the Fermi level rises through the gap, the defect's charge seems to go from +2 to 0, then −1, then −2. (+2/0) isn't settled: at a charge of 0, a further hole may well be held like the one before it, but this method can't show by how much. The charge of +2 may not be stable at all, since the state at a charge of 0 may lie lower. (0/−1) isn't settled: at a charge of 0, a further hole may well be held like the one before it, but this method can't show by how much. (−1/−2) lies 0.48 eV above the valence-band top and 1.71 eV below the conduction-band bottom.", "Counting from the valence-band top, the study from r²SCAN's energies, in the same gap, has (0/−1) not settled; (−1/−2) at 0.67 eV. That study's energy at a charge of −1 isn't plain r²SCAN's, whose self-interaction tends to spread a carrier. The trapped hole's energy is taken from its orbital, as calculated in the same structure without that carrier.", "At a charge of −2, its 8 nearest S (at first 3.18 to 3.47 Å away) move about 0.1 Å outwards, and its 3 nearest Cu (at first 3.55 to 3.64 Å away) move about 0.05 Å inwards. At a charge of −1, with one unpaired electron and 66% of the atoms' spin on two Cu and one S, its 8 nearest S (at first 3.18 to 3.47 Å away) move about 0.1 Å outwards, and its 3 nearest Cu (at first 3.55 to 3.64 Å away) move about 0.1 Å inwards. At a charge of +2, one S atom nearby moves 2.4 Å towards the site, and then has 2 S at 2.07 to 2.15 Å.", "With self-interaction taken out, the study in r²SCAN traps a hole 0.67 eV from the valence-band top, at a charge of −1. Methods can differ by half an eV or more on such a carrier, even on one structure.", "These further numbers aren't settled. By HSE06's own states, at +2, −1 and −2, (+2/−1) lies 0.05 eV above the valence-band top."]}, "run_times": {"this_property": ["Our DFT code, r²SCAN single point (11 atoms, 36 k-points): 12 s on 4 vCPUs (Intel Xeon).", "Our DFT code, HSE06 single point with band energies (11 atoms, 60 k-points, bands at 5 k-points): 3.1 min on 16 vCPUs (Intel Xeon).", "Our DFT code, r²SCAN single point with band energies (11 atoms, 108 k-points, bands at 4 k-points): 21 s on 4 vCPUs (Intel Xeon).", "Our DFT code, r²SCAN DFPT Γ-point phonons, permittivity and Born charges with their ground state (11 atoms, 108 k-points, further k-points of its own for the field's response): 80 s on 16 vCPUs (AMD EPYC).", "pydefect, finite-size charge corrections, 33 runs: 2 to 4 s each on 4 vCPUs, summing to 90 s.", "Its runs, timed or not, include those on the perfect crystal, and the semilocal search for the defect's structures."]}}